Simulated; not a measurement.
{"formula": "NaBH4", "space_group": "P4_2/nmc", "property": "band gap", "method": {"name": "HSE06, without phonons or spin–orbit coupling, but for the values that name the coupling", "program": "dft"}, "notes": ["HSE06's band edges were sought on its k-mesh, at points where the ground state's bands lie at or near their edges, and where its own levels pointed to a narrower gap. So a place that symmetry doesn't fix is usually taken from those bands, and is only rough.", "Coordinates of k are in the reciprocal axes of the conventional cell."], "values": {"band_gap_eV": 7.62, "gap_type": "indirect", "valence_top_at": "Γ", "conduction_bottom_at": "near k = (0, 0, 0.21)", "least_direct_gap_eV": 7.67, "least_direct_gap_at": "near k = (0, 0, 0.21)", "band_gap_with_spin_orbit_eV": 7.62}, "structure": {"origin_choice": 2, "cell": {"a": 4.294, "c": 5.802}, "sites": [["Na", "2a", 0.75, 0.25, 0.75], ["B", "2b", 0.75, 0.25, 0.25], ["H", "8g", 0.25, 0.5175, 0.6295]], "relaxed_in": "r²SCAN", "starting_structure": "a calculated one from the Materials Project"}, "ground_state": {"method": "r²SCAN", "program": "dft", "energy_above_hull_meV_per_atom": 0, "band_gap_eV": 6.84, "magnetic_order": "none"}, "notes_on_the_results": {"notes": ["At their nearest, the two edges' k-points lie 0.22 Å⁻¹ apart.", "Spin–orbit coupling doesn't change the gap in r²SCAN on this structure, and so is taken not to change HSE06's."], "on_the_method": {"known_error": "In our tests on 19 crystals other than halides to which it gave over 6 eV, HSE06 missed the measured gap, mostly an edge of absorption, by 0.65 eV on average, and was usually too narrow."}}, "run_times": {"this_property": ["HSE06 single point with band energies (12 atoms, 54 k-points, bands at 7 k-points): 7 s on 16 vCPUs (AMD EPYC).", "r²SCAN+SOC single point with band energies (12 atoms, 96 k-points, with a search for the band edges over many further k-points): 5 s on 16 vCPUs (AMD EPYC).", "Together these used 3.2 vCPU-minutes.", "Of these, the runs added for a study of the band edges with spin–orbit coupling (methods run: r²SCAN+SOC) used 80 vCPU-seconds.", "A calculation may also rest on runs that weren't added for it."]}}